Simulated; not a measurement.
{"formula": "Fr2RbYbCl6", "space_group": "Fm-3m", "property": "relaxed structure and formation energy", "method": {"name": "r²SCAN+rVV10", "program": "dft", "known_error": "On compounds with a large volume per atom in our tests, it missed measured formation enthalpies by 0.06 eV per atom and volumes by 1.7% on average."}, "notes": ["A learned potential took the relaxation's first steps, and DFT finished it. No distortion of lower symmetry was looked for, except any that an order of spins or orbitals brings, so the crystal may be unstable against one.", "The values with spin–orbit coupling rest on a further run, with no atom moved and the spins started along c. All the others leave it out.", "The hull is built from a list of measured and predicted phases of these elements, in the same method. Most of those were relaxed by a learned potential and then loosely by DFT, which in a few left the potential's cell as it was.", "The formation energy is relative to bcc Fr (a calculated form, as the solid has never been made), bcc Rb, fcc Yb and Cl₂ molecules.", "Our list of phases has no other structure of this formula, so none was compared.", "Nearly all the compounds of Fr from which the hull is built are copies of like elements' compounds, so a missing competing phase is likelier than usual.", "r²SCAN binds trivalent Yb too weakly, by about 0.6 eV for each Yb atom beyond its usual error, and divalent YbCl₂ by 0.4, in our tests against measurement. It also puts Yb's filled 4f levels too high, which narrows the gap of a compound of divalent Yb or closes it.", "Francium has no stable isotope, so this crystal is radioactive.", "Beside the open 4f shell of trivalent Ce, Eu or Yb, the gap in r²SCAN+rVV10 usually opens at the 4f levels, and was 4 to 8 times too narrow in our tests on five oxides.", "With spin–orbit coupling a gap in r²SCAN+rVV10 is usually too narrow, so it needn't be nearer the real one than the gap without.", "r²SCAN+rVV10 can choose the wrong magnetic order, or give one to a crystal that really has none."], "caution": "Some of these results are doubtful; see the notes after them.", "values": {"formation_energy_eV_per_atom": -2.394, "energy_above_hull_meV_per_atom": 17, "band_gap_eV": 0.8, "gap_is_direct": false, "least_direct_gap_eV": 0.88, "density_g_per_cm3": 4.27, "volume_Å3_per_atom": 35.67, "magnetic_order": "ferromagnetic", "kind_of_order_is_decided_in_this_method": false, "net_moment_μB_per_formula_unit": 1.0, "formation_energy_with_spin_orbit_eV_per_atom": -2.404, "band_gap_with_spin_orbit_eV": 0.66, "dimensions_of_bonding": 3, "is_polar": false, "nearest_neighbours_Å": {"Yb–Cl": 2.58, "Rb–Cl": 3.05, "Fr–Cl": 3.99}, "neighbours": {"Fr": "12 Cl at 3.99 Å [FrCl₁₂ cuboctahedron]", "Rb": "6 Cl at 3.05 Å [RbCl₆ octahedron]", "Yb": "6 Cl at 2.58 Å [YbCl₆ octahedron]", "Cl": "1 Yb at 2.58 Å, 1 Rb at 3.05 Å and 4 Fr at 3.99 Å"}, "lowest_mixture_of_other_formulas": [{"formula": "Fr3YbCl6", "space_group": "C2/c", "share_of_atoms": 0.667, "formation_energy_eV_per_atom": -2.411, "structure_is_by_analogy": true}, {"formula": "Rb3YbCl6", "space_group": "C2/c", "share_of_atoms": 0.333, "formation_energy_eV_per_atom": -2.414, "structure_is_by_analogy": true}], "energy_above_that_mixture_meV_per_atom": 17}, "structure": {"cell": {"a": 11.258}, "sites": [["Fr", "8c", 0.25, 0.25, 0.25], ["Rb", "4a", 0, 0, 0], ["Yb", "4b", 0.5, 0.5, 0.5], ["Cl", "24e", 0.2706, 0, 0]], "relaxed_in": "r²SCAN+rVV10", "before_relaxation": {"source": "a guess, made by putting other elements into another crystal's structure, with its cell estimated from like compounds, by learned potentials and a fit to DFT's volumes", "space_group": "Fm-3m", "cell": {"a": 11.472}, "sites": [["Fr", "8c", 0.25, 0.25, 0.25], ["Rb", "4a", 0, 0, 0], ["Yb", "4b", 0.5, 0.5, 0.5], ["Cl", "24e", 0.2717, 0, 0]]}}, "notes_on_the_results": {"notes": ["Another state ties with parallel spins, which are shown by convention.", "The relaxed crystal is itself among the listed phases, one built by analogy with a form of Cs₂RbLuCl₆.", "The magnetic order is undecided, since the lowest states are too close to rank with confidence. The spins lie 7.9 Å or more apart and hardly couple, so they would be paramagnetic at all but the lowest temperatures.", "A distortion to a lower symmetry strains the crystal by up to 1.5%, which is averaged out in the structure that is given.", "The band gap is indirect, from Γ to L. Both edges of the gap belong to the minority spin. The least direct gap within one spin lies at Γ."]}, "run_times": {"relaxation_and_ground_state": ["The learned potential PET-MAD, first guess at the structure, which DFT may not use (10 atoms): 12 s on 4 vCPUs (Intel Xeon).", "r²SCAN+rVV10 single point, 9 runs (10 atoms): from 67 s (3×3×3 k-mesh, spin-polarised) to 3.3 min (4×4×4 k-mesh, spin-polarised, light settings) on 4 vCPUs (Intel Xeon), summing to 17 min.", "r²SCAN+rVV10 single point, 7 runs (spin-polarised): from 33 s (20 atoms, 25 k-points, light settings) to 2.0 min (20 atoms, 64 k-points) on 16 vCPUs, summing to 7.6 min.", "r²SCAN+rVV10 relaxation, 4 runs (spin-polarised): from 86 s (10 atoms, 7×7×7 k-mesh, 2 steps) to 35 min (40 atoms, 49 k-points, 6 steps) on 16 vCPUs (Intel Xeon), summing to 59 min.", "r²SCAN+rVV10 single point with band energies, 3 runs (10 atoms, 5×5×5 k-mesh, spin-polarised): from 61 s to 1.7 min (both of those: bands at 61 k-points) on 16 vCPUs (Intel Xeon), summing to 3.9 min.", "r²SCAN+rVV10 single point with band energies (10 atoms, 50 k-points, bands at 10 k-points, spin-polarised): 2.7 min on 4 vCPUs (Intel Xeon).", "r²SCAN+rVV10+SOC single point with band energies, 2 runs (10 atoms, 50 k-points): 12 min (bands at 10 k-points) and 17 min (with a search for the band edges over many further k-points) on 16 vCPUs (Intel Xeon).", "Together these used 28 vCPU-hours."]}}